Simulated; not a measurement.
{"material": "amorphous Ti₉₂Hf₈ oxide", "nominal_atomic_percent": {"Hf": 2.67, "O": 66.67, "Ti": 30.67}, "how_its_cells_were_made": "The learned potential PET-MAD-S 1.6 cooled 6 melts of about 100 atoms (starting temperature 2800 to 3200 K) at 61 to 71 K/ps, with its pressure corrected to DFT's, to 45% of their starting temperature, and then to 300 K in a few ps. VASP, in r²SCAN+rVV10 without spin, then relaxed each glass's atoms and volume at 0 K. Springs kept the hot anions from pairing. So fast a quench leaves more disorder than a real glass has, and the composition may really crystallise or unmix.", "cell": "Number 4 of 6. One cell's values scatter about the glass's.", "atoms_in_the_cell": {"Hf": 3, "O": 68, "Ti": 31}, "structure": {"method": "A learned potential's quench, last relaxed in r²SCAN+rVV10 by our DFT code.", "cubic_cell_side_angstrom": 10.458, "positions_angstrom": {"Hf": [[2.45, 3.92, 2.16], [6.4, 10.13, 2.58], [0.53, 1.51, 7.52]], "O": [[1.6, 1.23, 0.18], [3.8, 9.52, 5.82], [7.37, 3.67, 5.08], [10.08, 3.39, 6.9], [2.83, 3.69, 10.41], [2.23, 10.25, 3.98], [7.79, 4.08, 8.45], [2.07, 7.55, 3.46], [6.83, 6.98, 8.99], [6.05, 1.12, 1.14], [4.76, 6.89, 0.37], [3.21, 7.07, 5.57], [7.74, 8.91, 6.69], [9.72, 2.1, 9.5], [5.46, 10.22, 7.85], [8.22, 1.39, 6.5], [0.5, 8.31, 10.41], [2.92, 8.86, 1.52], [2.48, 0.91, 7.87], [4.4, 8.05, 8.3], [5.6, 9.17, 0.63], [4.91, 7.67, 3.41], [0.8, 4.83, 3.48], [0.44, 6.83, 5.67], [3.82, 10.35, 9.73], [0.01, 1.12, 2.69], [6.1, 3.05, 6.98], [4.48, 2.24, 4.86], [9.39, 10.4, 0.48], [6.12, 3.28, 2.96], [6.63, 9.26, 4.46], [7.25, 1.59, 9.27], [8.54, 5.91, 6.99], [2.09, 5.76, 1.3], [8.55, 2.47, 1.42], [2.02, 2.57, 3.7], [3.39, 5.12, 3.6], [2.42, 5.96, 7.99], [4.41, 4.81, 6.28], [1.69, 4.48, 5.83], [4.52, 10.25, 3.27], [4.72, 5.02, 8.85], [0.28, 9.04, 2.45], [5.81, 7.19, 6.46], [1.71, 3.09, 8.36], [7.28, 9.55, 9.33], [6.49, 3.74, 0.1], [6.64, 6.26, 1.81], [1.93, 8.75, 7.82], [9.51, 2.87, 4.32], [4.42, 4.65, 1.38], [9.96, 10.39, 8.05], [8.23, 7.1, 4.67], [7.57, 0.96, 3.69], [7.7, 8.72, 1.91], [9.01, 4.88, 0.09], [10.21, 6.82, 1.88], [8.57, 7.36, 0.01], [5.92, 5.54, 4.31], [2.53, 7.26, 10.05], [3.74, 2.19, 2.04], [9.67, 7.74, 8.12], [8.52, 4.68, 2.8], [0.55, 3.44, 1.36], [9.55, 9.63, 4.99], [0.79, 1.38, 5.59], [4.77, 2.17, 9.43], [0.15, 5.64, 8.82]], "Ti": [[6.34, 8.46, 7.89], [3.86, 8.62, 0.03], [8.69, 6.13, 8.87], [0.71, 3.14, 4.88], [9.94, 5.02, 1.87], [9.25, 7.39, 6.22], [9.41, 8.56, 1.17], [1.79, 6.07, 4.58], [3.52, 5.56, 10.27], [4.05, 6.42, 7.03], [8.05, 2.94, 3.28], [5.79, 0.36, 9.7], [8.71, 0.31, 9.26], [6.72, 7.47, 0.55], [5.44, 3.76, 5.26], [7.95, 10.33, 5.37], [1.11, 4.61, 7.63], [1.01, 7.53, 8.74], [10.45, 1.67, 0.96], [8.09, 3.19, 6.66], [3.45, 8.73, 4.17], [3.48, 1.32, 3.69], [8.3, 3.23, 10.18], [6.5, 7.36, 4.76], [5.02, 5.88, 2.78], [3.51, 9.78, 7.59], [1.55, 7.57, 1.43], [5.82, 3.6, 8.74], [2.83, 2.0, 9.56], [0.41, 10.25, 3.78], [5.42, 2.88, 1.39]]}}, "density": {"method": "The volume that VASP's r²SCAN+rVV10 gave after the learned potential's quench.", "known_error": "It was 4% from the measured density (root mean square) in 45 oxide glasses and dense films.", "g_per_cm3": 4.51}, "thermal_conductivity": {"method": "Calculated by the harmonic theory of Allen and Feldman, in r²SCAN+rVV10 without spin, by our plane-wave PAW DFT code. That relaxed the cell's atoms again at its volume, to 0.003 eV/Å, and found its force constants by perturbation theory, at 500 eV and Γ. They were interpolated to 4×4×4 wavevectors, with the long-ranged forces of the Born charges. A mode's diffusivity sums its couplings to the others by the heat flux, and we gave that sum's delta function a Gaussian's standard deviation of 1.2 meV, which is four spacings of the lower half of the modes. The modes have Bose–Einstein statistics, and the structure is frozen at every temperature. Anharmonicity, the long free paths of sound waves, any electrons' heat and a film's interfaces are left out.", "known_error": "It usually reads low, and it failed its check on films. For about 55 bulk oxide glasses at room temperature, it gave a median 0.8 of the measured value, and 0.65 to 1.1 for eight in ten. About a quarter of those were measured as diffusivities, which we multiplied by our own heat capacities. For 19 oxide and nitride films the median was 0.8 too, but that range was 0.5 to 1.6, and it predicted the changes between one laboratory's films no better than assuming none. In–Zn and In–Ga–Zn oxides read 0.45 to 0.75, and no oxide of Hf or Zr could be checked. Other temperatures are nearly unchecked, and the cold values can be much lower still, as Si₃N₄'s was at 100 K.", "at_300_k_w_per_m_k": 1.22, "along_x_y_and_z_at_300_k_w_per_m_k": [1.32, 1.21, 1.12], "by_temperature_w_per_m_k": {"100 K": 0.527, "150 K": 0.786, "200 K": 0.979, "250 K": 1.12, "300 K": 1.22, "400 K": 1.35, "500 K": 1.42, "600 K": 1.46}}, "dielectric_response": {"method": "Perturbation theory in r²SCAN+rVV10 by our DFT code, on a shifted 2×2×2 mesh, with the ions' part from the harmonic modes at Γ. One soft mode can dominate that part in a cell.", "known_error": "These weren't themselves checked against measurements. In 356 oxide cells both constants were a median 2% above those of a method in VASP, whose static constant erred by about 25% against measured oxides. That one was 1.6 to 1.8 times too high for five of nine films with much La or Zr, and only 0.4 to 0.6 of the four highest measured constants, those of Nb₂O₅, SrTa₂O₆, LaLuO₃ and a bismuth borate.", "electronic_dielectric_constant": 5.65, "static_dielectric_constant": 34.0, "mean_born_charges_e": {"Hf": 5.14, "O": -2.67, "Ti": 5.36}}, "run_times": ["r²SCAN+rVV10 relaxation, perturbation theory with a field and Allen–Feldman sums in our DFT code (102 atoms): 471 s on 16 vCPUs (AMD EPYC)."]}